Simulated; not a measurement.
{"formula": "Ni2Ge", "space_group": "P-1", "property": "electric field gradients and quadrupole couplings", "method": {"name": "r²SCAN", "program": "our DFT code", "known_error": "In our tests on 74 crystals, 83 quadrupole couplings of various elements lay typically 10% from the measured ones, and within 25% four times in five, though small ones can be far off."}, "notes": ["The gradients are for atoms at rest. Vzz is the tensor's principal value of largest size. A coupling is the size of eQVzz/h, for the isotope's tabulated quadrupole moment Q (Stone, IAEA, INDC(NDS)-0833, 2021). A site's number counts its element's sites in the structure's order."], "caution": "Some of these results are doubtful; see the notes after them.", "structure": {"cell": {"a": 4.037, "b": 4.582, "c": 4.672, "alpha": 63.52, "beta": 76.05, "gamma": 64.76}, "sites": [["Ni", "2i", 0.0648, 0.2199, 0.2311], ["Ni", "2i", 0.3903, 0.6003, 0.2198], ["Ge", "2i", 0.2628, 0.1351, 0.7218]], "relaxed_in": "r²SCAN", "starting_structure": "a calculated one from the Alexandria database"}, "values": {"sites": {"Ni1": {"Vzz_1e21_V_per_m2": -2.72, "asymmetry": 0.61, "isotope": "61Ni", "quadrupole_coupling_size_MHz": 10.7, "highest_NQR_line_MHz": 5.65}, "Ni2": {"Vzz_1e21_V_per_m2": -2.64, "asymmetry": 0.68, "isotope": "61Ni", "quadrupole_coupling_size_MHz": 10.3, "highest_NQR_line_MHz": 5.55}, "Ge": {"Vzz_1e21_V_per_m2": -8.17, "asymmetry": 0.35, "Vzz_axis": "at 14° to its shortest bond (to Ni)", "isotope": "73Ge", "quadrupole_coupling_size_MHz": 38.7, "highest_NQR_line_MHz": 6.39}}}, "ground_state": {"method": "r²SCAN", "program": "our DFT code", "energy_above_hull_meV_per_atom": 94, "magnetic_order": "none"}, "notes_on_the_results": {"notes": ["By Löwdin's projections, Ge's p orbital along the axis of Vzz holds 1.11 electrons, and the two across it 0.98 each on average. These counts move charge from anions to cations, so they compare only between sites with like neighbours, and to about 0.03 electron. In our tests an imbalance of under 0.2 electron followed the gradient poorly.", "The gradient at Ni1 and Ni2 is less sure than the known error says. In our repeats of gradients over 0.3 × 10²¹ V/m² that passed our other checks, our DFT code's and VASP's sizes differed by over a quarter at 17 of 48 sites of Ni and 12 of 44 of Ir, against 4% of all others.", "At Ni1 and Ni2, a coarser mesh of k-points may change the gradient by up to a quarter, or by 0.04 × 10²¹ V/m² where it is small.", "The remaining notes are on the crystal's structure and ground state.", "Another structure of this formula, one from the Materials Project in space group Pnma, lies 92 meV per atom below the crystal."]}, "run_times": {"this_property": ["Our DFT code, r²SCAN single point with electric field gradients, 2 runs (6 atoms): 59 s (2,856 k-points) and 76 s (5,760 k-points) on 16 vCPUs (Intel Xeon).", "Our DFT code, r²SCAN single point (6 atoms, 1,287 k-points): 31 s on 16 vCPUs (Intel Xeon).", "Together these used 44 vCPU-minutes."]}}